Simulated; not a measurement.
{"formula": "Li2In2SiSe6", "space_group": "Cc", "property": "spin–orbit splittings at the band edges", "method": {"name": "r²SCAN with spin–orbit coupling", "program": "dft", "known_error": "In our tests on 11 semiconductors with no atom heavier than tellurium, r²SCAN's split-off energies were typically 5% under the measured ones (in Carrier and Wei, arXiv:cond-mat/0403409), while its gaps are usually too narrow, and its spin splittings have had only one test against measurement (Sakano et al., arXiv:1205.3005)."}, "notes": ["The bands, and so the gap, were made self-consistent with spin–orbit coupling, with no atom moved.", "Coordinates of k are in the reciprocal axes of the conventional cell.", "The remaining notes are on the crystal's structure and ground state.", "The gap in r²SCAN+rVV10 is typically 20 to 30% too narrow, by our tests."], "values": {"r²SCAN_gap_without_the_coupling_eV": 1.98, "r²SCAN_gap_with_the_coupling_eV": 1.94, "valence_top_at": "near k = (0, 0.03, 0)", "conduction_bottom_at": "Γ", "valence_spin_splitting_meV": 6, "valence_spin_splitting_coefficient_α_eV_Å": 0.12, "conduction_spin_splitting_meV": 0, "conduction_spin_splitting_coefficient_α_eV_Å": "under 0.05"}, "measured": ["Measured: band gap 2.54 eV (powder).", "Measured: optical gap 2.54 eV (at an unstated temperature)."], "structure": {"cell": {"a": 12.67, "b": 7.368, "c": 12.614, "beta": 109.92}, "sites": [["Li", "4a", 0, 0.1016, 0], ["Li", "4a", 0.2102, 0.3007, 0.6654], ["In", "4a", 0.0222, 0.4035, 0.3127], ["In", "4a", 0.3441, 0.0674, 0.0095], ["Si", "4a", 0.2749, 0.2328, 0.2516], ["Se", "4a", 0.0178, 0.2544, 0.4978], ["Se", "4a", 0.1979, 0.2638, 0.0627], ["Se", "4a", 0.2044, 0.0191, 0.8029], ["Se", "4a", 0.2305, 0.4795, 0.335], ["Se", "4a", 0.3959, 0.2364, 0.6222], ["Se", "4a", 0.4635, 0.2485, 0.3021]], "relaxed_in": "r²SCAN+rVV10", "starting_structure": "a measured one from the Crystallography Open Database"}, "ground_state": {"method": "r²SCAN+rVV10", "program": "dft", "energy_above_hull_meV_per_atom": 0, "magnetic_order": "none"}, "notes_on_the_results": {"notes": ["Without the coupling, neither edge is a threefold level that lies clear of the other bands, so no split-off energy is given.", "Spins at the valence edge: the band's two branches lie 5.6 meV apart. The edge lies 0.024 Å⁻¹ from Γ, where time reversal makes them meet, and 1.5 meV higher than the band there. Near Γ they part by 2αk, with a linear coefficient α of 0.12 eV Å along [0 1 0], 0.10 roughly along [3 0 2], and next to nothing at right angles to both. The spins mix Rashba's pattern with Dresselhaus's. Their component along any one axis makes up at most 62% of their squared length, with each direction of k weighted by its splitting squared. Rashba's pattern makes up 49% of the spins' squared length, with the same weights.", "Spins at the conduction edge: the band's two branches lie within 1 meV of each other. Near Γ they have no splitting that is linear in k, or one with a coefficient under 0.05 eV Å. The fit gives about 0.045, which is too small to be resolved here."]}, "run_times": {"this_property": ["r²SCAN single point (22 atoms, 24 k-points): 23 s on 4 vCPUs (AMD EPYC).", "r²SCAN single point (22 atoms, 75 k-points): 15 s on 16 vCPUs (AMD EPYC).", "r²SCAN single point with band energies (22 atoms, 24 k-points, bands at 54 k-points): 36 s on 16 vCPUs (Intel Xeon).", "r²SCAN single point with band energies (22 atoms, 24 k-points, bands at 5 k-points): 22 s on 4 vCPUs (AMD EPYC).", "r²SCAN+SOC single point with band energies (22 atoms, 24 k-points, with a search for the band edges over many further k-points): 2.9 min on 16 vCPUs (Intel Xeon).", "Together these used 62 vCPU-minutes."]}}